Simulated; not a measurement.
{"step": "CH3CH(CH3)NCCH3* → CH3CH(CH3)NCCH2* + H*", "face": "NiSi(010)", "about": "Part of a network of reactions for the thermal atomic layer deposition of NiSi on itself. The slab was cut from the crystal at rev-vdW-DF2's lattice (a = 5.156, b = 3.364, c = 5.600 Å), and is 6.7 Å thick, with its lowest 40% of atoms held and Ni and Si outermost. In rev-vdW-DF2 its surface energy is 16% above that of the lowest face that was tried, (111), at chemical potentials midway between those of the film's equilibria with its two neighbouring solids. In rev-vdW-DF2's tests of this slab with Cl, CO and an adatom, a finer k-mesh than the energies' moved an energy of adsorption by up to 0.01 eV (0.9%), a wider cell (where the site was the same) by 0.05 eV (3.9%), and more held layers by 0.03 eV (2.3%), where the percentages are of those energies' mean size. Large adsorbates in the wide cell also shift the top atoms sideways, by up to 0.5 Å, which those tests don't cover. ", "method": "Plane-wave PAW DFT in our DFT code. rev-vdW-DF2 made the structures and vibrations, from starts that learned potentials proposed, and r²SCAN+rVV10, optB88-vdW and RPBE are single points on those structures. optB88-vdW is close kin to rev-vdW-DF2, so their agreement shows little, and RPBE has no dispersion, so it binds large fragments too weakly. A star marks what is adsorbed. Each fragment is alone in its cell on a clean face, where a film that grows is crowded and rough. Energies are electronic, with no zero-point energy unless they say so. The slab is Ni40Si40, with its lowest 32 atoms held, in a cell of 1.16 nm² by 25 Å, with a dipole correction. Its k-mesh is 2×2 shifted for structures and 3×3 shifted for energies, which are extrapolated from a Gaussian smearing of 0.2 eV. Each energy had a search for lower electronic states. rev-vdW-DF2's also tested for a magnet, and the other methods have spin only where it found one. Wavenumbers are with the slab held still, so by the reduced mass the stretch of a bond to one of its atoms is too low, by up to about half where that atom is much the lighter. Reactants and products are each at their lowest found, and apart, from runs that aren't among those timed here. Atoms count as bonded within 1.22 times the sum of their covalent radii plus 0.1 Å, and hollows of different stacking aren't told apart.", "search": "The learned potential PET-MAD began 18 scans and 40 guesses with the bonds half made, and refined the lowest, which it also tried at 24 other places. Another learned potential climbed from 32 copies of the lowest tops. DFT tried 4 of the lowest paths, and a lower one may exist. Moves between sites and conformers are taken to be faster than the step. One calculator jumped between all these structures, which is the likely cause of any warning on its trajectory's energy.", "known_errors": ["Against 15 barriers of small molecules on Ru, Rh, Ir and NiAl, derived from measurements (three are those of functionals that match molecular beams, one of them RPBE), the mean absolute error was 0.41 eV (46% of the mean size) in rev-vdW-DF2, 0.50 (55%) in r²SCAN+rVV10, 0.35 (39%) in optB88-vdW and 0.16 (18%) in RPBE. On average rev-vdW-DF2 put the 7 from the gas 0.56 eV (77%) too low, the 5 splittings on the surface 0.29 eV (31%) too low and the 3 recombinations 0.28 eV (22%) too high. In rev-vdW-DF2, 29 differences between them of over 0.2 eV (0.87 on average) were 58% off, and 86% had the right sign. So rev-vdW-DF2 missed our pass mark (0.2 eV and 25%, with differences under 50% off and 85% right in sign). RPBE met it. Trends between faces are barely tested. No measured case had a halogen, a precursor or a large ligand, or was on Mo or a silicide.", "A random 162 steps were searched again on PET-MAD alone, about three times as hard and from another seed. In rev-vdW-DF2 its top was over 0.1 eV lower (about 14% of a typical barrier) in 24, and that much higher in 11. Only 10 of the lower ones were converged saddles that lead to the products, and those were at most 0.5 eV lower.", "As a test of the program alone, VASP made r²SCAN+rVV10 single points on the same structures for 1099 steps of smaller fragments without spin. Its barriers differed from our DFT code's by a mean 0.004 eV (0.6% of their mean size), and by at most 0.03."], "outcome": "The top is a saddle that was converged on DFT's forces, with a negative curvature along its mode. DFT relaxations from its two sides gave the structures before and after it. Those could stop at 0.05 eV/Å, so either may be a shelf and no true minimum.", "top_above_the_reactants_eV": {"rev-vdW-DF2": 0.94, "r²SCAN+rVV10": 0.92, "optB88-vdW": 1.04, "RPBE": 1.11, "range": "0.19 eV, 19% of their mean size (0.12 eV without RPBE)"}, "reaction_energy_eV": {"rev-vdW-DF2": 0.05, "r²SCAN+rVV10": -0.1, "optB88-vdW": 0.08, "RPBE": 0.22, "range": "0.32 eV, 284% of their mean size (0.18 eV without RPBE)", "signs": "differ"}, "rates": {"about": "By transition-state theory, at kT/h over the highest in free energy of the top and the two sides, with no tunnelling, diffusion or count of equivalent paths. Where two fragments meet, a constant is per site, and is to be multiplied by both coverages. The adsorbate's atoms vibrate harmonically on a rigid slab, with imaginary modes and those under 50 cm⁻¹ raised to that, which understates the entropy of what is loosely bound.", "°C": [200, 300, 400], "forward": {"rev-vdW-DF2_zero_point_change_to_the_top_eV": -0.16, "rev-vdW-DF2_prefactor_over_the_top_at_300_°C_per_s": "3.2e+12", "log10_rate_constant_per_s": {"rev-vdW-DF2": [4.1, 5.6, 6.7], "r²SCAN+rVV10": [4.4, 5.8, 6.9], "optB88-vdW": [3.1, 4.7, 5.9], "RPBE": [2.3, 4.1, 5.4], "range": [2.1, 1.7, 1.5], "range_without_RPBE": [1.3, 1.1, 1.0]}}, "backward": {"rev-vdW-DF2_zero_point_change_to_the_top_eV": -0.04, "rev-vdW-DF2_prefactor_over_the_top_at_300_°C_per_s": "7.8e+12", "log10_rate_constant_per_s": {"rev-vdW-DF2": [3.7, 5.3, 6.5], "r²SCAN+rVV10": [2.5, 4.3, 5.6], "optB88-vdW": [3.1, 4.8, 6.0], "RPBE": [3.8, 5.4, 6.6], "range": [1.3, 1.1, 1.0], "range_without_RPBE": [1.2, 1.0, 0.9]}}}, "in_rev-vdW-DF2": {"apart": {"CH3CH(CH3)NCCH3*": "C to 1 Si; N to 1 Si", "CH3CH(CH3)NCCH2*": "C to 1 Ni; C to 1 Ni and 1 Si; N to 1 Si", "H*": "H to 1 Si"}, "along_the_path": {"before": {"eV_against_the_top_on_the_structures_mesh": -0.93, "parting_C1–H4_Å": 1.1, "bonded": "C to 1 Si; N to 1 Si"}, "top": {"eV_against_the_top_on_the_structures_mesh": 0.0, "parting_C1–H4_Å": 1.69, "bonded": "C to 1 Ni; H to 1 Ni; C to 1 Ni and 1 Si; N to 1 Si"}, "after": {"eV_against_the_top_on_the_structures_mesh": -0.28, "parting_C1–H4_Å": 2.63, "bonded": "C to 1 Ni; H to 1 Ni and 1 Si; C to 1 Ni and 1 Si; N to 1 Si"}}, "at_the_top": {"bonds_to_the_slab_Å": {"C1–Ni(s)": [2.15], "H4–Ni(s)": [1.52], "C5–Si(s)": [1.89], "C5–Ni(s)": [2.15], "N6–Si(s)": [1.78]}, "own_bonds_Å": {"C1–C5": 1.44, "C5–N6": 1.39, "N6–C7": 1.49, "C7–C9": 1.52, "C7–C13": 1.53}, "bader_charge_e": -1.41, "bader_charges_e": {"C1": -0.11, "C5": -0.29, "N6": -1.4, "C7": 0.34, "C9": 0.01, "C13": 0.01}, "work_function_eV": {"clean": 5.01, "with_it": 4.13}, "d_band_centre_of_the_bonded_atoms_when_clean_eV": -1.77, "largest_move_of_a_slab_atom_Å": 0.3, "wavenumbers_cm-1": "883i 46 66 117 163 203 226 246 270 316 368 372 413 423 468 517 683 848 857 892 901 924 1006 1019 1106 1107 1139 1157 1269 1293 1325 1342 1360 1412 1416 1421 1433 1438 1746 2869 2918 2947 2970 2989 3003 3008 3011 3090", "structure_Å": "C1 0.00 0.00 2.23; H2 0.49 -0.92 2.54; H3 0.06 0.82 2.95; H4 1.40 0.49 1.42; C5 -1.17 -0.10 1.40; N6 -2.23 0.80 1.51; C7 -2.76 1.13 2.87; H8 -1.93 0.93 3.57; C9 -3.14 2.60 2.98; H10 -3.97 2.85 2.29; H11 -3.49 2.82 4.00; H12 -2.30 3.26 2.74; C13 -3.92 0.20 3.22; H14 -4.25 0.37 4.25; H15 -4.78 0.38 2.54; H16 -3.63 -0.86 3.11; Ni(s) 0.53 0.38 0.18; Si(s) -1.04 -1.38 0.02; Si(s) -3.11 1.22 0.02"}}, "run_times": ["a search for a fragment's poses with the learned potential PET-MAD (96 atoms): 1,210 s on 16 vCPUs (Intel Xeon).", "a search for a step's saddles with the learned potential PET-MAD (96 atoms): 890 s on 16 vCPUs (AMD EPYC).", "rev-vdW-DF2 search for a saddle and its ends in our DFT code, with the learned potential PET-MAD choosing the steps, 2 runs (96 atoms): 493 to 1,665 s each on 16 vCPUs (AMD EPYC, Intel Xeon).", "rev-vdW-DF2 relaxation of a slab in our DFT code (80 atoms): 40 s on 16 vCPUs (Intel Xeon).", "rev-vdW-DF2 single point on a slab in our DFT code, with a search for lower electronic states, 3 runs (80 to 96 atoms): 38 to 545 s each on 16 vCPUs (AMD EPYC, Intel Xeon).", "r²SCAN+rVV10 single point on a slab in our DFT code, with a search for lower electronic states, 2 runs (80 to 96 atoms): 136 to 477 s each on 16 vCPUs (AMD EPYC, Intel Xeon).", "optB88-vdW single point on a slab in our DFT code, with a search for lower electronic states, 2 runs (80 to 96 atoms): 35 to 86 s each on 16 vCPUs (AMD EPYC).", "RPBE single point on a slab in our DFT code, with a search for lower electronic states, 2 runs (80 to 96 atoms): 28 to 39 s each on 16 vCPUs (AMD EPYC).", "searches for saddles and their ends with a learned potential, and not DFT (96 atoms): 28 s on one shared H100.", "rev-vdW-DF2 force constants of an adsorbate by finite differences in our DFT code, 3 runs (96 atoms): 425 to 1,082 s each on 16 vCPUs (AMD EPYC, Intel Xeon)."]}